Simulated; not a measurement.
{"formula": "Al(OH)3", "space_group": "P2_12_12_1", "property": "electric field gradients and quadrupole couplings", "method": {"name": "r²SCAN", "program": "dft", "known_error": "In our tests on 74 crystals, 83 quadrupole couplings of various elements lay typically 10% from the measured ones, and within 25% four times in five, though small ones can be far off."}, "notes": ["The gradients are for atoms at rest. Vzz is the tensor's principal value of largest size. A coupling is the size of eQVzz/h, for the isotope's tabulated quadrupole moment Q (Stone, IAEA, INDC(NDS)-0833, 2021). A site's number counts its element's sites in the structure's order.", "Our tests had no ²H. Where water or a CH₃, NH₃ or NH₄ group turns, a measured coupling is an average, and can be far smaller.", "The remaining notes are on the crystal's structure and ground state.", "The gap in r²SCAN is typically 20 to 30% too narrow, by our tests."], "caution": "Some of these results are doubtful; see the notes after them.", "structure": {"cell": {"a": 5.055, "b": 5.12, "c": 7.238}, "sites": [["Al", "4a", 0.2477, -0.0002, 0.4995], ["O", "4a", 0.07, 0.3163, 0.4373], ["O", "4a", 0.0826, 0.3194, 0.0569], ["O", "4a", 0.1352, 0.0357, 0.75], ["H", "4a", 0.0362, 0.1987, 0.7531], ["H", "4a", 0.0779, 0.3294, 0.3017], ["H", "4a", 0.2112, 0.4556, 0.0222]], "relaxed_in": "r²SCAN", "starting_structure": "a calculated one from the Materials Project"}, "values": {"sites": {"Al": {"Vzz_1e21_V_per_m2": 0.65, "asymmetry": 0.7, "Vzz_axis": "towards a neighbouring O", "isotope": "27Al", "quadrupole_coupling_size_MHz": 2.29, "highest_NQR_line_MHz": 0.638}, "O1": {"Vzz_1e21_V_per_m2": 9.48, "asymmetry": 0.8, "isotope": "17O", "quadrupole_coupling_size_MHz": 5.87, "highest_NQR_line_MHz": 1.6}, "O2": {"Vzz_1e21_V_per_m2": 8.87, "asymmetry": 0.78, "isotope": "17O", "quadrupole_coupling_size_MHz": 5.49, "highest_NQR_line_MHz": 1.51}, "O3": {"Vzz_1e21_V_per_m2": 10.7, "asymmetry": 0.79, "isotope": "17O", "quadrupole_coupling_size_MHz": 6.64, "highest_NQR_line_MHz": 1.82}, "H1": {"Vzz_1e21_V_per_m2": 3.73, "asymmetry": 0.09, "isotope": "2H", "quadrupole_coupling_size_MHz": 0.258, "highest_NQR_line_MHz": 0.199}, "H2": {"Vzz_1e21_V_per_m2": 3.2, "asymmetry": 0.09, "isotope": "2H", "quadrupole_coupling_size_MHz": 0.221, "highest_NQR_line_MHz": 0.171}, "H3": {"Vzz_1e21_V_per_m2": 3.14, "asymmetry": 0.09, "isotope": "2H", "quadrupole_coupling_size_MHz": 0.217, "highest_NQR_line_MHz": 0.168}}}, "ground_state": {"method": "r²SCAN", "program": "dft", "energy_above_hull_meV_per_atom": 0, "magnetic_order": "none"}, "notes_on_the_results": {"notes": ["By Löwdin's projections, Al's p orbital along the axis of Vzz holds 0.41 electrons, and the two across it 0.40 each on average. These counts move charge from anions to cations, so they compare only between sites with like neighbours, and to about 0.03 electron. In our tests an imbalance of under 0.2 electron followed the gradient poorly.", "Where the asymmetry is near 1, Vzz's sign and axis say little."]}, "run_times": {"this_property": ["r²SCAN single point with electric field gradients (28 atoms, 192 k-points): 7 s on 16 vCPUs (AMD EPYC).", "r²SCAN single point (28 atoms, 192 k-points): 11 s on 16 vCPUs (AMD EPYC).", "Together these used 4.8 vCPU-minutes."]}}